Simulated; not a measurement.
{"material": "amorphous Si₇₅N₂₅ at 2.397 g/cm³", "family": "covalent amorphous films", "design": {"base": "Si", "second": "N", "second_percent": 25, "third": null, "third_percent": 0, "fourth": null, "fourth_percent": 0, "packing": 94}, "nominal_atomic_percent": {"N": 25.0, "Si": 75.0}, "method": "One cell of this glass, which learned potentials quenched from the melt and DFT then relaxed. One cell's values scatter about the glass's. Springs hindered gas molecules from forming while it was hot, and where there is Si they also hinder any O from bonding to C or H. The density is an input. So fast a quench leaves far more dangling bonds than a real film has, and the composition may really crystallise or unmix. VASP then calculated the cells in r²SCAN+rVV10 at one k-point, without spin. A cell counts as relaxed if no force is over 0.15 eV/Å. A learned potential proposes how the ions follow a strain or a field, and directions in which it slides are pinned. That can leave one cell's modulus a fifth too high. The moduli are Voigt's averages, an upper bound. Neighbours are counted within 0.4 Å of the sum of their covalent radii but not across four-membered rings, and their means are over the atoms other than hydrogen. The mean bond length averages each kind of bond's median, and leaves out bonds to hydrogen. The formation energy is from the elements' crystals and molecules, whose runs had their own cutoff and k-meshes, with no correction. The electrons' responses are plain r²SCAN's. ε∞ and the Born charges are from our DFT code, by perturbation theory on a 6×6×6 mesh, and the ions' part of κ from its r²SCAN+rVV10 forces at one k-point, all with the cells as VASP had relaxed them. VASP's spectrum, of independent electrons on a 2×2×2 mesh, serves only to test each cell's gap and ε∞. No index is given.", "check_against_measurements": {"summary": "Against measurements on deposited films, at their measured densities, this method's mean error, and its root-mean-square error in a change, were: Young's modulus 15% high and 31% (9 cases, and 4 with no value); index 31% high and 76% (10 cases, and 7 with no value); dielectric constant κ 4% low and 23% (13 cases, and 1 with no value). Over amorphous materials of all sorts, they were 1% high and 2% for 50 bond lengths, and 1% high and 13% for 53 coordination numbers. The index did no better than predicting no change. No formation energy or thermal conductivity was compared. Those cases had ε∞, the Born charges and the forces from VASP, so κ with our DFT code's hasn't been compared with measurements.", "properties": {"Young's modulus": {"bar": "missed, with an error in a change of 31%, against a bar of 22% and 143% for predicting no change", "least_change_taken_as_resolved": "37%"}, "dielectric constant κ": {"bar": "missed, with an error in a change of 23%, against a bar of 15% and 40% for predicting no change", "least_change_taken_as_resolved": "27%"}, "mean bond length": {"bar": "missed, with an error in a change of 2.7% among films, against a bar of 2% and 22% for predicting no change", "least_change_taken_as_resolved": "4%"}, "mean coordination number": {"bar": "missed, with an error in a change of 13% (15% among films), against a bar of 10% and 69% for predicting no change", "least_change_taken_as_resolved": "17%"}}, "failed": {"refractive index": "an error in a change of 76%, against a bar of 3.5% and 18% for predicting no change"}}, "atoms_in_the_cell": {"N": 26, "Si": 77}, "density_g_per_cm3": 2.397, "youngs_modulus_gpa": 137.025, "mean_coordination": 3.612, "mean_bond_length_angstrom": 2.117, "formation_energy_ev_per_atom": -0.247, "pressure_gpa": -2.156, "static_dielectric_constant": 15.0, "bulk_modulus_gpa": 85.658, "shear_modulus_gpa": 55.548, "electronic_dielectric_constant": 12.379, "hse06_gap_between_levels_at_gamma_ev": 1.113, "failures": [], "structure_from_the_learned_potential": {"cubic_cell_side_angstrom": 12.052, "positions_angstrom": {"N": [[5.833, 11.602, 2.644], [10.663, 2.06, 7.805], [6.317, 1.019, 6.009], [10.846, 4.725, 2.775], [8.931, 3.56, 0.797], [7.942, 8.239, 5.079], [4.207, 2.574, 4.973], [3.444, 9.765, 7.465], [7.568, 10.64, 6.305], [5.884, 8.402, 6.955], [10.651, 1.417, 0.304], [8.843, 2.27, 5.746], [8.171, 0.164, 4.074], [0.676, 0.541, 6.426], [1.129, 1.75, 9.107], [9.245, 11.618, 10.737], [8.205, 0.724, 1.279], [11.269, 3.953, 11.125], [3.563, 0.594, 6.859], [2.966, 11.616, 9.531], [10.069, 11.845, 6.1], [6.767, 0.537, 10.464], [5.62, 11.434, 8.235], [1.92, 5.152, 11.186], [8.256, 0.631, 8.091], [9.111, 2.31, 10.247]], "Si": [[11.81, 11.677, 3.058], [9.508, 1.18, 6.939], [4.857, 9.335, 10.394], [7.611, 2.404, 1.15], [5.303, 3.135, 8.26], [1.604, 10.332, 2.601], [10.345, 8.558, 9.407], [3.413, 1.905, 1.882], [10.778, 4.856, 9.677], [8.345, 6.727, 5.79], [5.216, 6.094, 10.708], [5.714, 7.966, 12.051], [3.628, 4.658, 7.64], [2.789, 2.019, 4.13], [4.41, 8.719, 1.853], [8.013, 5.129, 3.846], [10.775, 7.59, 7.298], [0.357, 1.859, 7.663], [1.777, 1.759, 0.218], [3.637, 4.663, 2.134], [3.707, 6.611, 8.963], [10.537, 10.391, 1.526], [7.595, 4.018, 7.881], [6.897, 11.952, 7.201], [4.84, 0.165, 1.328], [7.162, 5.908, 9.262], [0.841, 8.083, 2.454], [3.857, 11.386, 8.02], [2.381, 1.177, 9.99], [7.518, 1.57, 4.85], [8.416, 9.667, 2.112], [2.999, 10.583, 4.432], [0.109, 9.098, 6.043], [6.462, 6.724, 7.116], [6.69, 9.29, 5.687], [1.351, 4.055, 7.133], [9.615, 3.146, 8.776], [4.764, 5.601, 5.836], [11.66, 11.474, 5.593], [7.574, 11.739, 2.528], [9.353, 4.939, 1.868], [0.794, 3.986, 11.884], [0.593, 8.658, 10.579], [5.257, 10.187, 3.642], [1.833, 3.984, 3.462], [2.985, 7.026, 2.72], [9.308, 6.57, 10.184], [0.083, 3.784, 2.065], [11.305, 7.795, 4.231], [2.504, 9.085, 6.108], [10.956, 5.348, 4.45], [4.613, 8.642, 8.118], [11.897, 1.49, 1.524], [2.669, 10.215, 10.606], [4.301, 2.613, 10.417], [10.019, 2.839, 11.64], [6.301, 11.028, 9.827], [6.89, 3.152, 3.291], [5.95, 1.468, 11.688], [9.033, 4.037, 5.677], [8.373, 0.799, 9.852], [3.162, 10.554, 0.864], [1.626, 6.526, 10.039], [1.2, 5.314, 5.2], [9.589, 0.06, 0.322], [9.213, 8.983, 4.133], [0.231, 5.837, 8.249], [9.605, 6.895, 0.415], [8.583, 10.03, 10.304], [7.977, 8.579, 0.152], [2.269, 0.411, 5.694], [11.523, 8.399, 0.599], [8.845, 11.052, 5.17], [4.918, 3.953, 4.119], [2.969, 6.951, 5.102], [4.802, 1.763, 6.398], [3.591, 4.597, 11.627]]}}, "structure_relaxed_by_dft": {"cubic_cell_side_angstrom": 12.052, "positions_angstrom": {"N": [[5.881, 11.581, 2.658], [10.664, 2.056, 7.804], [6.309, 1.035, 5.992], [10.899, 4.767, 2.777], [8.957, 3.557, 0.833], [7.943, 8.26, 5.102], [4.184, 2.599, 4.969], [3.438, 9.758, 7.467], [7.552, 10.652, 6.294], [5.885, 8.419, 6.975], [10.647, 1.409, 0.283], [8.844, 2.256, 5.734], [8.191, 0.164, 4.074], [0.667, 0.528, 6.429], [1.105, 1.7, 9.1], [9.232, 11.608, 10.728], [8.219, 0.712, 1.272], [11.275, 3.951, 11.105], [3.564, 0.59, 6.848], [2.962, 11.616, 9.527], [10.058, 11.831, 6.12], [6.766, 0.547, 10.459], [5.612, 11.457, 8.236], [1.928, 5.141, 11.204], [8.247, 0.633, 8.087], [9.117, 2.307, 10.253]], "Si": [[11.773, 11.686, 3.064], [9.503, 1.174, 6.943], [4.853, 9.351, 10.401], [7.626, 2.396, 1.156], [5.318, 3.141, 8.249], [1.579, 10.352, 2.624], [10.312, 8.549, 9.404], [3.13, 1.32, 1.947], [10.786, 4.852, 9.659], [8.434, 6.798, 5.887], [5.214, 6.083, 10.737], [5.683, 7.99, 0.019], [3.668, 4.68, 7.644], [2.739, 2.028, 4.159], [4.401, 8.796, 1.875], [8.039, 5.066, 3.87], [10.786, 7.577, 7.307], [0.365, 1.871, 7.652], [1.739, 1.736, 0.162], [3.678, 4.921, 2.149], [3.723, 6.614, 8.992], [10.549, 10.38, 1.505], [7.649, 4.03, 7.889], [6.888, 11.966, 7.194], [4.946, 0.157, 1.321], [7.172, 5.917, 9.276], [0.808, 8.099, 2.431], [3.859, 11.39, 8.015], [2.373, 1.175, 9.985], [7.509, 1.577, 4.821], [8.445, 9.648, 2.093], [2.979, 10.59, 4.444], [0.097, 9.094, 6.027], [6.487, 6.751, 7.138], [6.668, 9.302, 5.686], [1.394, 4.036, 7.117], [9.635, 3.128, 8.783], [4.784, 5.627, 5.825], [11.645, 11.469, 5.601], [7.625, 11.717, 2.532], [9.377, 4.962, 1.892], [0.774, 4.007, 11.905], [0.567, 8.634, 10.555], [5.25, 10.209, 3.677], [1.905, 3.974, 3.337], [2.96, 7.133, 2.743], [9.328, 6.552, 10.185], [0.075, 3.774, 2.055], [11.292, 7.819, 4.209], [2.486, 9.085, 6.114], [11.037, 5.38, 4.455], [4.602, 8.639, 8.14], [11.871, 1.483, 1.518], [2.662, 10.234, 10.606], [4.294, 2.609, 10.4], [10.027, 2.848, 11.645], [6.284, 11.044, 9.824], [6.82, 3.159, 3.268], [5.956, 1.505, 11.663], [9.056, 4.008, 5.658], [8.372, 0.799, 9.841], [3.138, 10.622, 0.868], [1.632, 6.51, 10.035], [1.283, 5.252, 5.159], [9.596, 0.048, 0.306], [9.202, 8.981, 4.119], [0.253, 5.803, 8.236], [9.591, 6.891, 0.417], [8.563, 10.028, 10.301], [7.951, 8.58, 0.142], [2.254, 0.41, 5.706], [11.504, 8.391, 0.573], [8.844, 11.048, 5.173], [4.889, 3.989, 4.097], [2.97, 6.972, 5.118], [4.793, 1.777, 6.393], [3.612, 4.574, 11.658]]}}, "run_times": ["melt and quenches on learned NEPs in LAMMPS, and an anneal on PET-MAD-S 1.6, 6 runs (97 to 103 atoms): 2,061 to 5,169 s each on 4 vCPUs (AMD EPYC, Intel Xeon).", "r²SCAN response to a field in our DFT code (103 atoms): 138 s on one H100.", "r²SCAN+rVV10 force constants in our DFT code, along moves proposed by the learned potential PET-MAD-S 1.6 (103 atoms): 223 s on 8 vCPUs (AMD EPYC)."]}